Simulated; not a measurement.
{"formula": "Cs2SnSe2S", "space_group": "C2/m", "property": "band gap", "method": {"name": "HSE06, without phonons or spin–orbit coupling, but for the values that name the coupling", "program": "dft", "known_error": "In our tests on 150 semiconductors to which it gave 1 to 4 eV, HSE06 missed the measured gap by 0.3 eV on average, and was up to about 1 eV too narrow in ionic ones."}, "notes": ["The change that spin–orbit coupling makes to the gap is from HSE06 made self-consistent with it."], "structure": {"cell": {"a": 14.584, "b": 7.39, "c": 10.487, "beta": 125.62}, "sites": [["Cs", "4i", 0.0826, 0, 0.3541], ["Cs", "4i", 0.297, 0, 0.1773], ["Sn", "4i", 0.3818, 0, 0.8129], ["Se", "4i", 0.1953, 0, 0.7662], ["Se", "4i", 0.3925, 0, 0.5868], ["S", "4g", 0, 0.254, 0]], "relaxed_in": "r²SCAN+rVV10", "starting_structure": "a calculated one, made by putting other elements into a structure from the Materials Project or the Crystallography Open Database and relaxing it with the learned potential PET-OMat"}, "values": {"band_gap_eV": 3.0, "gap_type": "direct", "valence_top_at": "Γ", "conduction_bottom_at": "Γ", "least_direct_gap_eV": 3.0, "band_gap_with_spin_orbit_eV": 2.99, "least_direct_gap_with_spin_orbit_eV": 2.99}, "ground_state": {"method": "r²SCAN+rVV10", "program": "dft", "energy_above_hull_meV_per_atom": 0, "band_gap_eV": 2.39, "band_gap_with_spin_orbit_eV": 2.39, "magnetic_order": "none"}, "run_times": {"this_property": ["HSE06 single point with band energies (12 atoms, 3×3×3 k-mesh, bands at 5 k-points): 24 s on 16 vCPUs (Intel Xeon).", "HSE06 single point (12 atoms, 12 k-points): 13 s on 16 vCPUs (Intel Xeon).", "HSE06+SOC single point (12 atoms, 12 k-points): 74 s on 16 vCPUs (AMD EPYC).", "Together these used 30 vCPU-minutes."]}}